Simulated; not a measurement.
{"formula": "RuZnP", "space_group": "Pnma", "property": "Mössbauer parameters", "of": {"nucleus": "99Ru"}, "method": {"name": "r²SCAN", "program": "dft", "known_error": "In our tests its isomer shifts missed 11 measured ones by 0.06 mm/s on average, of a range of 1.9."}, "notes": ["The parameters are for atoms at rest. Velocities are for the γ ray of 89.4 keV. The coupling is eQVzz, for the excited level's tabulated quadrupole moment Q of +231 mb (Stone, IAEA, INDC(NDS)-0833, 2021).", "The isomer shift is against Ru metal, from the density at the nucleus by a straight line that is fitted to the measured shifts of 11 sites. Four of those are complex ions, which we calculated in salts of our own choice. We haven't compared this nucleus's calculated couplings with measured ones."], "caution": "Some of these results are doubtful; see the notes after them.", "values": {"sites": {"Ru": {"isomer_shift_mm_per_s": -0.38, "quadrupole_coupling_mm_per_s": 0.14, "Vzz_1e21_V_per_m2": 1.87, "asymmetry": 0.36, "Vzz_axis": "along b"}}}, "structure": {"cell": {"a": 6.347, "b": 3.9, "c": 6.792}, "sites": [["Ru", "4c", 0.1636, 0.25, 0.0195], ["Zn", "4c", 0.0504, 0.25, 0.6262], ["P", "4c", 0.315, 0.25, 0.3404]], "relaxed_in": "r²SCAN", "starting_structure": "a calculated one from the Alexandria database"}, "ground_state": {"method": "r²SCAN", "program": "dft", "energy_above_hull_meV_per_atom": 57, "magnetic_order": "none"}, "notes_on_the_results": {"notes": ["At Ru, a coarser mesh of k-points changes the quadrupole coupling by 0.01 mm/s.", "By Löwdin's projections, Ru's d orbitals hold 7.65 electrons, and dxy + dx²−y² − (dxz + dyz)/2 − dz² is +0.04, with z along the axis of Vzz. These counts move charge from anions to cations, so they compare only between sites with like neighbours, and to about 0.03 electron. A positive imbalance makes Vzz more positive, but uneven p orbitals, which aren't counted, often outweigh it."]}, "run_times": {"this_property": ["r²SCAN single point with electric field gradients (12 atoms, 1,120 k-points): 18 s on 16 vCPUs (AMD EPYC).", "r²SCAN single point with electric field gradients (12 atoms, 540 k-points): 21 s on 4 vCPUs (AMD EPYC).", "r²SCAN single point (12 atoms, 540 k-points): 32 s on 4 vCPUs (AMD EPYC).", "Together these used 8.3 vCPU-minutes."]}}